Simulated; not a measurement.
{"formula": "C8H14N6S2Zn", "space_group": "P-1", "property": "effective masses", "method": {"name": "r²SCAN+rVV10 without spin–orbit coupling or phonons, as the bare bands' conductivity masses, averaged over each edge's carriers at 300 K", "program": "The DFT code and BoltzTraP2 26.3.1"}, "notes": ["A carrier's mass is the harmonic mean over directions.", "The distance to the next band is the least at one k-point, among the states within 0.1 eV of the edge.", "Coordinates of k are in the reciprocal axes of the conventional cell."], "caution": "Some of these results are doubtful; see the notes after them.", "values": {"electron_mass_mₑ": 3.8, "electron_masses_by_direction_mₑ": {"at 16° from a": 1.8, "at 11° from c": 5.5, "at 11° from the normal to the ac plane": 24}, "electron_density_of_states_mass_mₑ": 6.1, "effective_density_of_conduction_states_at_300_K_per_cm3": 3.8e+20, "conduction_bottom_at": "zone-boundary point k = (0, 0.5, 0)", "distance_to_the_next_conduction_band_eV": 0.0, "hole_mass_mₑ": 3.8, "hole_masses_by_direction_mₑ": {"at 15° from a": 2.0, "at 4° from c": 4.6, "at 4° from the normal to the ac plane": 15}, "hole_density_of_states_mass_mₑ": 5.0, "effective_density_of_valence_states_at_300_K_per_cm3": 2.8e+20, "valence_top_at": "near k = (0.5, 0.17, −0.42)", "distance_to_the_next_valence_band_eV": 0.03}, "structure": {"cell": {"a": 7.24, "b": 9.646, "c": 9.896, "alpha": 98.47, "beta": 106.35, "gamma": 105.65}, "sites": [["Zn", "2i", 0.0555, 0.3654, 0.0632], ["C", "2i", 0.0639, 0.8847, 0.1793], ["C", "2i", 0.1267, 0.1099, 0.9207], ["C", "2i", 0.1688, 0.9838, 0.3278], ["C", "2i", 0.2238, -0.0025, 0.8873], ["C", "2i", 0.2681, 0.7247, 0.6312], ["C", "2i", 0.3105, 0.2472, 0.6481], ["C", "2i", 0.3805, 0.6829, 0.1403], ["C", "2i", 0.4024, 0.3124, 0.2712], ["N", "2i", 0.1384, 0.7881, 0.1283], ["N", "2i", 0.2005, 0.2094, 0.0432], ["N", "2i", 0.3202, 0.7819, 0.2071], ["N", "2i", 0.3713, 0.2188, 0.1477], ["N", "2i", 0.424, 0.6611, 0.6196], ["N", "2i", 0.4377, 0.3287, 0.7944], ["H", "2i", 0.1113, 0.8932, 0.8176], ["H", "2i", 0.0983, 0.067, 0.3492], ["H", "2i", 0.1364, 0.6731, 0.5324], ["H", "2i", 0.1836, 0.2893, 0.6155], ["H", "2i", 0.1684, 0.9172, 0.4084], ["H", "2i", 0.2236, 0.7041, 0.7248], ["H", "2i", 0.2515, 0.1284, 0.6408], ["H", "2i", 0.3083, 0.9772, 0.9882], ["H", "2i", 0.3343, 0.0374, 0.8339], ["H", "2i", 0.3286, 0.039, 0.343], ["H", "2i", 0.3213, 0.8448, 0.6431], ["H", "2i", 0.3963, 0.2622, 0.5736], ["H", "2i", 0.3966, 0.5877, 0.5256], ["H", "2i", 0.3971, 0.4072, 0.8475], ["S", "2i", 0.2398, 0.5567, 0.9684], ["S", "2i", 0.2315, 0.3992, 0.3083]], "relaxed_in": "r²SCAN+rVV10", "starting_structure": "a measured one from the Crystallography Open Database"}, "ground_state": {"method": "r²SCAN+rVV10", "program": "dft", "energy_above_hull_meV_per_atom": 213, "magnetic_order": "none"}, "notes_on_the_results": {"notes": ["HSE06 puts the conduction bottom at Γ, so the electrons' masses may differ from these.", "The remaining notes are on the crystal's structure and ground state.", "Its volume ends 5% smaller than in the measured structure from which it began. The calculation leaves out thermal and zero-point expansion.", "In our tests on crystals of molecules, so narrow a gap in r²SCAN+rVV10 was typically 25 to 40% narrower than HSE06's, which may itself be too narrow."], "on_the_method": {"known_error": "We have no test on crystals of molecules or on bands as narrow as its electrons' and holes', whose masses depend strongly on the functional, and whose real carriers often hop as small polarons."}}, "run_times": {"this_property": ["r²SCAN+rVV10 single point with band energies, 6 runs (62 atoms, 18 k-points): from 10 s (bands at 1 k-point) to 52 s (bands at 320 k-points) on 16 vCPUs, summing to 3.7 min.", "BoltzTraP2, band interpolation and Boltzmann transport (62 atoms, 5 bands, 578 irreducible k-points): 4 s on 4 vCPUs (AMD EPYC).", "Together these used 59 vCPU-minutes."]}}